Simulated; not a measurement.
{"formula": "BaMg3(CO3)4", "space_group": "R32", "property": "Bader charges", "method": {"name": "r²SCAN, with Bader's analysis of the density", "program": "our DFT code", "known_error": "In our tests on over 100 crystals, our DFT code's and VASP's mean charges of an element differed by 0.01 e in the median, and by about 0.3 e at most, in perchlorates, where our DFT code's match a calculation with all the electrons."}, "notes": ["A Bader charge is not an oxidation state: in a salt it's usually smaller, and in an alloy it also counts how the atoms share the space.", "Our own script averages the atoms' charges, and gives any maximum of the density on a bond between two like atoms of a non-metal or metalloid to those atoms.", "The remaining notes are on the crystal's structure and ground state.", "The gap in r²SCAN is typically 20 to 30% too narrow, by our tests."], "structure": {"cell": {"a": 9.638, "c": 8.128}, "sites": [["Ba", "3a", 0, 0, 0], ["Mg", "9d", 0.5488, 0, 0], ["C", "3b", 0, 0, 0.5], ["C", "9e", 0.4496, 0, 0.5], ["O", "9e", 0.5854, 0, 0.5], ["O", "9e", 0.8659, 0, 0.5], ["O", "18f", 0.0121, 0.2164, 0.2007]], "relaxed_in": "r²SCAN", "starting_structure": "a calculated one from the Alexandria database"}, "values": {"mean_charges_e": {"Ba": 1.65, "Mg": 1.79, "C": 2.38, "O": -1.38}, "mean_basin_volumes_Å3": {"Ba": 21.6, "Mg": 4.8, "C": 3.0, "O": 14.2}}, "ground_state": {"method": "r²SCAN", "program": "our DFT code", "energy_above_hull_meV_per_atom": 36, "magnetic_order": "none"}, "run_times": {"this_property": ["Our DFT code, r²SCAN single point with Bader charges (20 atoms, 176 k-points): 28 s on 4 vCPUs (AMD EPYC)."]}}